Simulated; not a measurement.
{"material": "amorphous B₆₀N₃₄H₆ at 2.889 g/cm³", "family": "covalent amorphous films", "design": {"base": "B", "second": "N", "second_percent": 34, "third": "H", "third_percent": 6, "fourth": null, "fourth_percent": 0, "packing": 92}, "nominal_atomic_percent": {"B": 60.0, "H": 6.0, "N": 34.0}, "method": "One cell of this glass, which learned potentials quenched from the melt and DFT then relaxed. One cell's values scatter about the glass's. Springs hindered gas molecules from forming while it was hot, and where there is Si they also hinder any O from bonding to C or H. The density is an input. So fast a quench leaves far more dangling bonds than a real film has, and the composition may really crystallise or unmix. VASP then calculated the cells in r²SCAN+rVV10 at one k-point, without spin. A cell counts as relaxed if no force is over 0.15 eV/Å. A learned potential proposes how the ions follow a strain or a field, and directions in which it slides are pinned. That can leave one cell's modulus a fifth too high. The moduli are Voigt's averages, an upper bound. Neighbours are counted within 0.4 Å of the sum of their covalent radii but not across four-membered rings, and their means are over the atoms other than hydrogen. The mean bond length averages each kind of bond's median, and leaves out bonds to hydrogen. The formation energy is from the elements' crystals and molecules, whose runs had their own cutoff and k-meshes, with no correction. The electrons' responses are plain r²SCAN's. The spectrum is of independent electrons on a finer mesh, with the empty bands raised by HSE06's shift. The index is at 633 nm, from ε∞ in a finite field, with that spectrum's dispersion. A defect's absorption can pull a cell's index below √ε∞.", "check_against_measurements": {"summary": "Against measurements on deposited films, at their measured densities, this method's mean error, and its root-mean-square error in a change, were: Young's modulus 15% high and 31% (9 cases, and 4 with no value); index 31% high and 76% (10 cases, and 7 with no value); dielectric constant κ 4% low and 23% (13 cases, and 1 with no value). Over amorphous materials of all sorts, they were 1% high and 2% for 50 bond lengths, and 1% high and 13% for 53 coordination numbers. The index did no better than predicting no change. No formation energy or thermal conductivity was compared.", "properties": {"Young's modulus": {"bar": "missed, with an error in a change of 31%, against a bar of 22% and 143% for predicting no change", "least_change_taken_as_resolved": "37%"}, "dielectric constant κ": {"bar": "missed, with an error in a change of 23%, against a bar of 15% and 40% for predicting no change", "least_change_taken_as_resolved": "27%"}, "mean bond length": {"bar": "missed, with an error in a change of 2.7% among films, against a bar of 2% and 22% for predicting no change", "least_change_taken_as_resolved": "4%"}, "mean coordination number": {"bar": "missed, with an error in a change of 13% (15% among films), against a bar of 10% and 69% for predicting no change", "least_change_taken_as_resolved": "17%"}}, "failed": {"refractive index": "an error in a change of 76%, against a bar of 3.5% and 18% for predicting no change"}}, "atoms_in_the_cell": {"B": 61, "H": 6, "N": 35}, "density_g_per_cm3": 2.889, "youngs_modulus_gpa": 504.887, "mean_coordination": 4.24, "mean_bond_length_angstrom": 1.621, "formation_energy_ev_per_atom": -0.507, "pressure_gpa": 8.581, "bulk_modulus_gpa": 275.29, "shear_modulus_gpa": 211.368, "hse06_gap_between_levels_at_gamma_ev": 0.627, "failures": ["It gave no response to a field. Its ε∞ was very uneven or far too large, as a level in the gap can make it, and is left out."], "structure_from_the_learned_potential": {"cubic_cell_side_angstrom": 8.725, "positions_angstrom": {"B": [[4.649, 5.042, 0.113], [2.853, 2.003, 2.131], [0.752, 4.612, 3.005], [3.585, 0.599, 2.543], [4.717, 1.832, 4.971], [7.609, 2.303, 8.636], [7.098, 4.035, 8.231], [2.239, 6.473, 3.285], [6.967, 5.059, 2.598], [3.223, 4.305, 8.462], [3.44, 8.622, 4.067], [8.187, 0.792, 3.044], [0.37, 3.383, 6.675], [7.531, 5.512, 0.063], [7.979, 8.714, 7.883], [1.439, 5.626, 5.531], [8.653, 0.886, 4.726], [3.196, 0.702, 6.496], [4.978, 7.665, 1.354], [2.36, 7.113, 7.172], [6.509, 0.31, 3.294], [5.847, 6.6, 4.452], [0.748, 8.335, 5.579], [1.417, 2.86, 0.049], [1.003, 0.074, 3.759], [2.306, 1.037, 3.43], [4.539, 4.739, 3.264], [0.012, 6.563, 4.043], [3.798, 5.066, 1.701], [5.62, 0.969, 7.254], [2.543, 7.402, 1.044], [5.344, 8.241, 5.469], [7.921, 5.693, 6.17], [0.006, 2.594, 4.507], [1.242, 0.887, 0.382], [3.838, 1.95, 8.646], [0.906, 0.861, 7.414], [8.156, 0.673, 6.284], [1.263, 5.214, 1.389], [4.715, 6.753, 8.447], [6.271, 3.073, 0.851], [5.695, 6.445, 7.152], [2.189, 2.749, 3.484], [0.981, 5.382, 7.962], [7.304, 4.767, 4.737], [5.018, 3.422, 7.103], [3.648, 3.527, 2.579], [7.072, 2.336, 6.07], [4.609, 1.96, 2.42], [8.682, 7.524, 0.382], [3.683, 6.562, 5.314], [4.045, 8.346, 8.717], [3.078, 4.236, 4.092], [7.357, 7.45, 1.533], [6.623, 2.755, 3.459], [5.202, 6.053, 1.308], [6.101, 0.797, 0.835], [0.2, 8.085, 2.153], [8.619, 2.272, 2.244], [2.699, 2.369, 6.596], [3.164, 2.665, 4.994]], "H": [[5.046, 4.318, 6.307], [1.355, 6.586, 7.644], [5.944, 8.649, 6.566], [0.646, 3.122, 5.46], [7.593, 8.274, 6.69], [3.577, 4.019, 5.197]], "N": [[5.895, 5.292, 3.757], [3.643, 3.102, 7.639], [6.235, 8.438, 1.79], [1.189, 8.239, 0.987], [7.726, 3.081, 7.244], [5.654, 3.978, 8.435], [5.608, 1.708, 3.605], [1.332, 2.424, 7.273], [0.547, 4.887, 6.606], [6.844, 3.536, 2.245], [2.475, 1.894, 0.668], [0.91, 7.351, 3.242], [0.713, 3.111, 3.254], [3.661, 8.327, 1.488], [6.826, 0.884, 8.307], [1.824, 5.17, 4.067], [3.204, 7.185, 8.367], [0.19, 6.836, 5.434], [3.307, 7.181, 4.055], [6.756, 5.995, 1.392], [4.203, 0.731, 7.788], [6.191, 7.968, 4.285], [2.691, 6.076, 6.163], [2.504, 6.073, 1.812], [7.307, 3.177, 4.72], [8.16, 5.315, 3.528], [5.182, 1.934, 1.02], [5.61, 2.142, 6.329], [7.033, 6.068, 7.342], [1.897, 8.524, 6.628], [0.188, 2.185, 0.743], [5.09, 6.716, 5.768], [0.191, 6.011, 0.331], [1.78, 4.372, 0.108], [4.154, 0.405, 5.281]]}}, "structure_relaxed_by_dft": {"cubic_cell_side_angstrom": 8.725, "positions_angstrom": {"B": [[4.664, 5.027, 0.104], [2.869, 2.013, 2.116], [0.733, 4.61, 3.0], [3.573, 0.597, 2.541], [4.701, 1.838, 4.982], [7.614, 2.296, 8.622], [7.11, 4.019, 8.249], [2.227, 6.46, 3.267], [6.956, 5.06, 2.607], [3.223, 4.268, 8.478], [3.499, 8.565, 4.07], [8.211, 0.757, 3.023], [0.364, 3.378, 6.685], [7.537, 5.517, 0.066], [8.013, 0.014, 7.878], [1.425, 5.639, 5.527], [8.658, 0.92, 4.717], [3.188, 0.708, 6.507], [4.944, 7.645, 1.385], [2.333, 7.107, 7.172], [6.53, 0.294, 3.291], [5.863, 6.591, 4.472], [0.746, 8.346, 5.556], [1.42, 2.858, 0.03], [1.028, 0.07, 3.806], [2.285, 1.058, 3.4], [4.541, 4.743, 3.415], [8.723, 6.575, 4.039], [3.771, 5.043, 1.662], [5.616, 0.969, 7.245], [2.538, 7.387, 1.033], [5.335, 8.223, 5.465], [7.923, 5.69, 6.179], [0.038, 2.623, 4.544], [1.238, 0.89, 0.353], [3.839, 1.938, 8.626], [0.915, 0.85, 7.399], [8.151, 0.679, 6.278], [1.249, 5.202, 1.387], [4.694, 6.74, 8.468], [6.253, 3.084, 0.859], [5.689, 6.452, 7.16], [2.205, 2.788, 3.462], [0.988, 5.377, 7.96], [7.313, 4.751, 4.757], [5.026, 3.42, 7.085], [3.659, 3.586, 2.522], [7.073, 2.319, 6.062], [4.61, 2.02, 2.42], [8.704, 7.528, 0.397], [3.683, 6.505, 5.298], [4.035, 8.341, 8.712], [3.064, 4.273, 4.107], [7.306, 7.457, 1.508], [6.609, 2.776, 3.455], [5.192, 6.042, 1.309], [6.079, 0.797, 0.832], [0.249, 8.126, 2.142], [8.663, 2.222, 2.233], [2.709, 2.368, 6.581], [3.159, 2.726, 4.983]], "H": [[5.072, 4.331, 6.3], [1.29, 6.631, 7.613], [5.953, 8.635, 6.557], [0.716, 3.168, 5.428], [7.632, 8.255, 6.71], [3.458, 3.982, 5.273]], "N": [[5.895, 5.297, 3.771], [3.656, 3.095, 7.634], [6.199, 8.44, 1.787], [1.212, 8.244, 0.982], [7.727, 3.07, 7.248], [5.66, 3.973, 8.417], [5.618, 1.7, 3.586], [1.326, 2.417, 7.262], [0.537, 4.882, 6.617], [6.803, 3.56, 2.247], [2.48, 1.89, 0.649], [0.906, 7.346, 3.225], [0.698, 3.108, 3.25], [3.652, 8.332, 1.488], [6.825, 0.903, 8.317], [1.806, 5.174, 4.067], [3.194, 7.189, 8.363], [0.183, 6.84, 5.425], [3.301, 7.167, 4.049], [6.754, 6.017, 1.398], [4.216, 0.713, 7.789], [6.198, 7.953, 4.286], [2.672, 6.079, 6.162], [2.501, 6.062, 1.796], [7.313, 3.18, 4.724], [8.155, 5.314, 3.534], [5.179, 1.939, 1.016], [5.604, 2.142, 6.325], [7.037, 6.095, 7.347], [1.892, 8.532, 6.622], [0.192, 2.177, 0.741], [5.078, 6.713, 5.777], [0.21, 6.005, 0.347], [1.775, 4.365, 0.096], [4.156, 0.395, 5.283]]}}, "run_times": ["melt and quenches on learned NEPs in LAMMPS, and an anneal on PET-MAD-S 1.6, 6 runs (102 to 106 atoms): 5,806 to 6,211 s each on 4 vCPUs (AMD EPYC).", "r²SCAN+rVV10 relaxation in VASP, 6 runs (102 to 106 atoms): 343 to 1,263 s each on 16 vCPUs (AMD EPYC, Intel Xeon).", "r²SCAN response to a field in VASP, 4 runs (102 to 104 atoms): 439 to 918 s each on 16 vCPUs (AMD EPYC, Intel Xeon).", "r²SCAN+rVV10 force constants in VASP, 4 runs (102 to 104 atoms): 363 to 1,172 s each on 16 vCPUs (AMD EPYC, Intel Xeon).", "r²SCAN+rVV10 elastic constants in VASP, 6 runs (102 to 106 atoms): 447 to 1,070 s each on 16 vCPUs (AMD EPYC, Intel Xeon).", "HSE06 levels in VASP, 4 runs (102 to 104 atoms): 42 to 70 s each on 16 vCPUs (AMD EPYC, Intel Xeon).", "r²SCAN optical spectrum in VASP, 4 runs (102 to 104 atoms): 161 to 510 s each on 16 vCPUs (AMD EPYC, Intel Xeon)."]}